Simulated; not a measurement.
{"formula": "Ca3Pd3Ga8", "space_group": "C2/m", "property": "Bader charges", "method": {"name": "r²SCAN, with Bader's analysis of the density", "program": "our DFT code", "known_error": "In our tests on over 100 crystals, our DFT code's and VASP's mean charges of an element differed by 0.01 e in the median, and by about 0.3 e at most, in perchlorates, where our DFT code's match a calculation with all the electrons."}, "notes": ["Sites are numbered by element in the order of the structure's list, and are given only where an element's atoms differ by 0.05 e or more.", "A Bader charge is not an oxidation state: in a salt it's usually smaller, and in an alloy it also counts how the atoms share the space.", "Our own script averages the atoms' charges, and gives any maximum of the density on a bond between two like atoms of a non-metal or metalloid to those atoms.", "Electrons between the atoms, as in an electride, count as an atom's unless the density has a maximum there."], "values": {"mean_charges_e": {"Ca": 1.36, "Pd": -0.99, "Ga": -0.14}, "charges_of_unlike_sites_e": {"Ca1": 1.4, "Ca2": 1.34, "Pd1": -0.93, "Pd2": -1.02, "Ga1": 0.12, "Ga2": -0.32, "Ga3": -0.42, "Ga4": 0.06}, "mean_basin_volumes_Å3": {"Ca": 13.4, "Pd": 22.7, "Ga": 18.7}}, "structure": {"cell": {"a": 15.565, "b": 4.353, "c": 9.153, "beta": 123.72}, "sites": [["Ca", "2a", 0, 0, 0], ["Ca", "4i", 0.2932, 0, 0.3021], ["Pd", "2c", 0, 0, 0.5], ["Pd", "4i", 0.3366, 0, 0.9969], ["Ga", "4i", 0.1387, 0, 0.8448], ["Ga", "4i", 0.1405, 0, 0.4243], ["Ga", "4i", 0.3433, 0, 0.7216], ["Ga", "4i", 0.4975, 0, 0.3198]], "relaxed_in": "r²SCAN", "starting_structure": "a calculated one from the Alexandria database"}, "ground_state": {"method": "r²SCAN", "program": "our DFT code", "energy_above_hull_meV_per_atom": 38, "magnetic_order": "none"}, "notes_on_the_results": {"notes": ["The remaining notes are on the crystal's structure and ground state.", "Another structure of this formula, one from Alexandria in space group Immm, lies 23 meV per atom below the crystal."]}, "run_times": {"this_property": ["Our DFT code, r²SCAN single point with Bader charges (14 atoms, 400 k-points): 42 s on 16 vCPUs (Intel Xeon)."]}}